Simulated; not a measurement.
{"formula": "LuSn2", "space_group": "Cmcm", "property": "surface energy and work function", "of": {"face": "(0 0 1)", "termination": "half a plane of LuSn2, with LuSn2 at 2.15 Å beneath it as cut"}, "method": {"name": "r²SCAN on a slab", "program": "dft"}, "notes": ["The cut leaves half of one plane on each side, and a face that ends in a whole plane can have very different values.", "The cut breaks 17.2 Lu–Sn (3.10 to 3.25 Å) and 8.6 Sn–Sn (2.97 to 3.05 Å) bonds per nm², for the two new faces together.", "The slab is bare and stoichiometric. A learned potential (PET-OMat) chose its cut and starting positions, from which r²SCAN relaxed it.", "The values leave out spin–orbit coupling."], "caution": "Some of these results are doubtful; see the notes after them.", "structure": {"cell": {"a": 4.326, "b": 16.143, "c": 4.295}, "sites": [["Lu", "4c", 0, 0.0992, 0.25], ["Sn", "4c", 0, 0.4365, 0.25], ["Sn", "4c", 0, 0.7495, 0.25]], "relaxed_in": "r²SCAN", "starting_structure": "a calculated one from the Materials Project", "slab": {"atoms": 48, "thickness_A": 17.2, "surface_cell": {"a": 4.33, "b": 16.14, "gamma": 90.0}}}, "values": {"surface_energy_J_per_m2": null, "work_function_eV": null}, "ground_state": {"method": "r²SCAN", "program": "dft", "energy_above_hull_meV_per_atom": 0, "magnetic_order": "none"}, "notes_on_the_results": {"notes": ["More than 3.5 Å below the face, neighbouring atoms move 0.5 Å against each other as the slab relaxes, so it may no longer be a piece of this crystal. So its figures are unreliable, and none is given as a value."], "on_the_method": {"known_error": "None applies, since it gives no value."}}, "run_times": {"this_property": ["The learned potential PET-OMat, first guess at the structure, which DFT may not use (6 atoms): 10 s on 4 vCPUs (Intel Xeon).", "The learned potential PET-OMat, screening and relaxations of candidate slabs, 3 runs (at most 112 atoms): from 30 s (1 face) to 2.4 min (13 faces) on 16 vCPUs (AMD EPYC), summing to 3.6 min.", "r²SCAN relaxation in a fixed cell, 4 runs (cell with vacuum): from 19 s (12 atoms, 81 k-points, 5 steps) to 3.4 min (48 atoms, 27 k-points, 9 steps) on 16 vCPUs (AMD EPYC), summing to 6.6 min.", "r²SCAN single point, 8 runs: from 16 s (6 atoms, 1,521 k-points) to 2.5 min (48 atoms, 52 k-points, cell with vacuum) on 16 vCPUs (AMD EPYC), summing to 6.3 min.", "Together these used 4.4 vCPU-hours.", "These runs were for 4 cuts of its faces together."]}}